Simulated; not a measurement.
{"formula": "Sr6CuAu2", "space_group": "Pnnm", "property": "Bader charges", "method": {"name": "r²SCAN, with Bader's analysis of the density", "program": "our DFT code", "known_error": "In our tests on over 100 crystals, our DFT code's and VASP's mean charges of an element differed by 0.01 e in the median, and by about 0.3 e at most, in perchlorates, where our DFT code's match a calculation with all the electrons."}, "notes": ["A Bader charge is not an oxidation state: in a salt it's usually smaller, and in an alloy it also counts how the atoms share the space.", "Our own script averages the atoms' charges, and gives any maximum of the density on a bond between two like atoms of a non-metal or metalloid to those atoms.", "Electrons between the atoms, as in an electride, count as an atom's unless the density has a maximum there.", "The values leave out spin–orbit coupling."], "values": {"mean_charges_e": {"Sr": 1.08, "Cu": -2.02, "Au": -2.24}, "mean_basin_volumes_Å3": {"Sr": 32.5, "Cu": 54.8, "Au": 61.3}}, "structure": {"cell": {"a": 7.23, "b": 7.75, "c": 13.293}, "sites": [["Sr", "4g", 0.2317, 0.3349, 0], ["Sr", "8h", 0.2439, 0.8318, 0.1643], ["Cu", "2a", 0, 0, 0], ["Au", "4f", 0, 0.5, 0.1752]], "relaxed_in": "r²SCAN", "starting_structure": "a calculated one from the Alexandria database"}, "ground_state": {"method": "r²SCAN", "program": "our DFT code", "energy_above_hull_meV_per_atom": 45, "magnetic_order": "none"}, "run_times": {"this_property": ["Our DFT code, r²SCAN single point with Bader charges (18 atoms, 120 k-points): 29 s on 16 vCPUs (Intel Xeon)."]}}